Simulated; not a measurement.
{"formula": "La4SnAs2S", "space_group": "P2/m", "property": "plasma frequency and Fermi velocity", "method": {"name": "r²SCAN+rVV10", "program": "The DFT code and BoltzTraP2 26.3.1", "known_error": "In our tests on 28 metals, its plasma frequencies missed the measured ones by 13% in the median and were mostly too high, most of all in the magnets Fe and FeSn, at 1.7 and 2.6 times the measured."}, "notes": ["BoltzTraP2 interpolated the bands from 1744 irreducible k-points. The sums over the Fermi surface are at 300 K, without spin–orbit coupling. The plasma frequency is Drude's, unscreened. All electrons are taken to have one mean free path λ, which isn't calculated. Correlations that make electrons heavier are left out."], "structure": {"cell": {"a": 7.606, "b": 4.37, "c": 7.629, "beta": 109.28}, "sites": [["La", "2m", 0.2524, 0, 0.7442], ["La", "2n", 0.2603, 0.5, 0.259], ["Sn", "1a", 0, 0, 0], ["As", "1f", 0, 0.5, 0.5], ["As", "1g", 0.5, 0, 0.5], ["S", "1e", 0.5, 0.5, 0]], "relaxed_in": "r²SCAN+rVV10", "starting_structure": "a calculated one from the Alexandria database"}, "values": {"plasma_frequency_eV": 1.78, "rms_fermi_velocity_1e5_m_per_s": 4.64, "resistivity_times_mean_free_path_1e-16_ohm_m2": 74.2, "lowest_plasma_frequency_eV": 1.42, "highest_plasma_frequency_eV": 2.07, "resistivity_times_mean_free_path_along_best_axis_1e-16_ohm_m2": 53.9, "resistivity_times_mean_free_path_along_worst_axis_1e-16_ohm_m2": 105}, "ground_state": {"method": "r²SCAN+rVV10", "program": "dft", "energy_above_hull_meV_per_atom": 69, "magnetic_order": "none"}, "notes_on_the_results": {"notes": ["The plasma frequency is 2.07 eV along b, 1.79 at 5° from [10−1] and 1.42 at 5° from [101], with a root mean square of 1.78. On their own k-mesh, these sums have 0.17 states per eV and atom at the Fermi level.", "The resistivity times λ is 53.9 × 10⁻¹⁶ Ω m² along b, 80.4 at 10° from [10−1] and 105 at 10° from [101], with a harmonic mean of 74.2."]}, "run_times": {"this_property": ["r²SCAN+rVV10 single point with band energies, 7 runs (8 atoms, 200 k-points): from 12 s (bands at 100 k-points) to 33 s (bands at 1,744 k-points) on 16 vCPUs (AMD EPYC), summing to 2.3 min.", "BoltzTraP2, band interpolation and Boltzmann transport, 4 runs (8 atoms, 5 bands): from 3 s (100 irreducible k-points) to 13 s (1,744 irreducible k-points) on 4 vCPUs (AMD EPYC), summing to 22 s.", "Together these used 38 vCPU-minutes."]}}